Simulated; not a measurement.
{"film": "amorphous In–Ga–Zn oxide (In:Ga:Zn = 2:1:2)", "defect": "one added H", "series": "Added H atoms in amorphous In–Ga–Zn oxide (In:Ga:Zn = 2:1:2), from site to site", "method": "Plane-wave PAW DFT in our DFT code, at the one k-point (¼, ¼, ¼) and at the film's own fixed lattice. r²SCAN found the structures, with the middle of a smooth cutoff at 330 eV in the searches and then at 540 eV. HSE06, DD-PBE0 and HISS are single points at those structures, at 510 eV. DD-PBE0 has 1/ε∞ = 0.265 of exact exchange, by the film's calculated ε∞, and HISS is a double range-separated hybrid. An even number of electrons was relaxed without spin, and then tested for a lower magnetic state in r²SCAN, but in the hybrids only at saddles with a narrow gap. \"HSE06, relaxed\" is no single point, but has each structure converged again in HSE06. At each charge DFT relaxed starting structures about the site, and for a full shell that stayed there a learned potential proposed more. The lowest form at the site was taken, which needn't be the lowest in the cell. Where hops were searched, it then settled, step by step, into any lower minimum that it reaches with its electrons kept, either over less than 0.2 eV or, if that minimum is no hop away, by a way no higher than its lowest hop. Values are for the settled form unless they say otherwise. H was searched throughout one sphere, of radius 3.5 Å about an O, so its forms lie at different places. At +1 it's a hydroxyl. At −1 it was searched as H⁻ on metal, and separately as a hydroxyl beside two electrons that metals trap within 4.2 Å of the H, and a level takes the lower of those in each method unless it says otherwise. That second search mostly began by drawing two metals together as the O between them made way. It had no learned potential, hops or settling, so how fast its form arises is unknown, and charge 0 wasn't started from it. A formation energy has the Fermi level at the conduction edge, counts O from ½O₂ and H from ½H₂ at rest, and has Kumagai and Oba's correction for a charge's images. A level (q/q′) is the Fermi level at which those charges tie. Levels are counted from the same method's conduction edge in the perfect cell, with its atoms at rest, so a negative one is in the gap and a positive one in the band. That edge is at Γ, from a 2×2×2 mesh. Electrons that spread over more than a quarter of the atoms are the band's, and give no value. Atoms' shares and charges, lengths and harmonic wavenumbers are r²SCAN's. A free energy adds the ideal gas and three modes for each atom that comes or goes, and no other change in the film's vibrations or edges. To see whether the glass itself had relaxed, each full shell's form was undone, with any missing O put back in the best of up to 25 holes. A form one hop away wasn't, and may include such a gain. It's the end of one of the lowest few hops, and others may end lower. In, Ga and Zn count as bonded to O within 2.65, 2.35 and 2.5 Å, and to H within 2.45, 2.2 and 2.25. A bond to O is broken or made if it passes that by 0.15 Å on both sides. Coordinates are in Å from the O, the vacant site, the H or the middle of two H.", "film's_making": "The film is modelled by 7 cubic, periodic and stoichiometric cells of 161 atoms, with no surface and no hydrogen of their own. A learned potential cooled each from a melt, at 10 K/ps from 1,900 to 700 K, at no pressure. 1 more of this film's cells was dropped for beginning to crystallise. r²SCAN relaxed the cells to zero pressure, though a cube keeps a shear stress of about 1 GPa, and aged them: it put a vacancy (neutral, and +2) or a proton at each O, or a hydride beside each metal atom, relaxed, undid that and relaxed again, and kept any form that was over 0.04 eV lower with no O–O or metal–metal bond. A wider search can still find lower ones. A sputtered or ALD film isn't made so, and its structure may differ.", "known_errors": "At 34 sites r²SCAN's search was repeated with twice the effort and another seed. Of their 60 forms, 49 kept their energy within 0.05 eV. Seven came out lower, by up to 0.4 eV (about 30% of r²SCAN's gap), and four higher, by up to 0.75. Forms in five compositions were relaxed again in cells eight times as large, in r²SCAN at the lower cutoff and with no new search. Some bare vacancies then gave their electrons to the band, and fell by 0.4 to 1.5 eV (30% of r²SCAN's gap or more), so the small cell can hold forms that a film wouldn't. They were all three neutral ones whose filled level lay within 0.3 eV of the conduction edge, three of 13 from there to 0.7, and seven of nine at +1 within 0.6, but none of 13 deeper forms. With electrons kept at the defect, 39 levels moved by 0.05 eV (root mean square; 4% of that gap), and 81 formation energies by 0.06, but 20 others, in which more than five atoms move over 0.5 Å, by 0.18 (15%). At the same structures, 16 r²SCAN levels differed in VASP by 0.04 eV, and 40 formation energies by 0.07 (root mean squares; 3 and 5% of the gap). From each method's conduction edge, 29 levels lay on average 0.57 eV higher in r²SCAN than in the RPA with G₀W₀'s edge, and 0.40 higher in HSE06 (19 and 14% of G₀W₀'s gap). DD-PBE0's and HISS's differed from the RPA's by 2 and 5% of it (root mean squares), though their gaps are 17% wider. Those tests were made before the hydroxyl was searched at −1. With about twice the starts its energy stayed within 0.05 eV at 17 of 24 sites, fell at six, by up to 0.3 eV (about 25% of r²SCAN's gap), and rose at one, by 0.4. A site then also starts from the whole cell's other minima, which lowered about one in eight, by a median of 0.3 eV and up to 1.2. Others may be missed by as much. In cells eight times as large, 20 forms with two electrons trapped beside one H were relaxed again too. Five of the nine whose filled level lay over r²SCAN's conduction edge or within 0.3 eV of it gave them to the band, but none of 11 deeper ones. With their electrons kept, their levels moved by 0.05 eV (root mean square; 3% of r²SCAN's gap). With the hydroxyl, 13 r²SCAN levels differed in VASP by 0.02 eV (2% of the gap), and 11 lay on average 0.57 eV over the RPA's, HSE06's 0.36 over, DD-PBE0's 0.04 under and HISS's 0.06 over (19, 12, 1 and 2% of G₀W₀'s gap). The correction for images puts its whole charge at the H, which by a model of two point charges lowers its level by about 0.02 eV.", "lab_check": "We found no measured thermodynamic level or formation energy of this defect in an amorphous film, so those and their trends with composition are unchecked. r²SCAN and HSE06 make H a shallow donor in crystalline ZnO, In₂O₃ and β-Ga₂O₃, as H or muonium is observed to be, while DD-PBE0 and HISS put its (+1/−1) level 0.3 eV under β-Ga₂O₃'s conduction edge. In dense amorphous InGaZnO₄ each method makes the lowest H⁺ stabler than the lowest H⁻ up to the conduction edge, in all eight cells, and in HSE06 no neutral atom was stable at any of 58 sites, as measured carriers and muons imply. A hydroxyl beside two trapped electrons, which was searched after that check, is stabler than the cell's lowest H⁺ at the edge in one of them in DD-PBE0 and HISS, and in none in r²SCAN or HSE06. With no bar set, H⁻'s filled level there (at the 50 or so sites where it stood out from the valence band) was on average 27% shallower in HSE06 than a measured state that grows with H but may be OH's, and 3 to 6% deeper in HISS and DD-PBE0. Five of hydrogen's harmonic wavenumbers in crystalline ZnO and In₂O₃ were 5.3% from measured ones in r²SCAN (root mean square, with the stretches' anharmonicity taken out), which just misses our bar of 5%. HSE06's gap of amorphous InGaZnO₄ is 21% under measured ones, and DD-PBE0's and HISS's are 8 to 9% over.", "cell": {"atoms": "In28 Ga14 Zn28 O91", "side_Å": 12.69, "film's_density_g/cm³": 6.03}, "site": "cell 7, site 159, an O that was chosen at random, apart from its cell's others", "cell's_gap_eV": {"r²SCAN": 1.11, "HSE06": 2.23, "DD-PBE0": 3.07, "HISS": 3.14, "HSE06, relaxed": 2.27}, "calculated_static_permittivity_in_the_correction": 13.2, "charges": [{"charge": "+1", "starting_structures": "52, of which 8 went to another place or bonding", "hydrogen_is": "a hydroxyl", "hydrogen": [{"nearest_O_Å": 0.979, "next_O_Å": 1.86, "between_those_O_Å": 2.77, "nearest_O's_metals": "In at 2.07 Å (6 O), In at 2.17 Å (5 O)", "Bader_charge_e": 0.6}], "from_the_chosen_site_Å": 2.9, "film's_change": {"furthest_move": "In by 0.94 Å", "move_over_0.5_Å": "1 In and 1 O", "bonds_broken": "1 In–O", "bonds_made": "2 In–O"}, "atoms_within_3.5_Å_xyz": "H 0.00 0.00 0.00; O 0.70 0.65 0.20; O -1.06 -1.48 0.40; In -0.31 2.22 1.09; In 0.75 -2.40 0.37; O 1.55 -1.53 -1.34; In 1.52 1.66 -1.54; O -1.99 1.01 1.82; O -2.05 1.95 -0.89; Zn -1.83 -1.00 2.13; In -2.32 -1.97 -1.21; O 0.18 1.35 -3.01; Zn -1.73 1.20 -2.61; Ga -3.20 1.16 0.33; O 0.43 3.37 -0.60", "H's_wavenumbers_cm⁻¹": [3439, 1020, 810], "formation_energy_eV": {"r²SCAN": -1.13, "HSE06": -0.99, "DD-PBE0": -0.65, "HISS": -0.71, "HSE06, relaxed": -0.94}, "of_which_the_images'_correction_in_r²SCAN_eV": 0.11, "to_add_for_a_free_energy_eV": {"for its H, against 0.05 bar of H₂": {"100 °C": 0.44}}}, {"charge": "0", "searched_without": "any start from the hydroxyl beside trapped electrons, which with one electron may be a form too, and the lowest", "starting_structures": "2, of which 1 gave electrons to the conduction band", "hydrogen_is": "H on metal", "hydrogen": [{"nearest_O_Å": 2.319, "its_metals": "Zn at 1.70 Å (4 O)", "Bader_charge_e": -0.09}], "from_the_chosen_site_Å": 2.5, "film's_change": {"furthest_move": "Zn by 0.99 Å", "move_over_0.5_Å": "1 Zn and 1 O", "bonds_broken": "1 In–O and 1 Zn–O", "bonds_made": "1 Zn–O"}, "formation_energy_eV": {"r²SCAN": 2.05, "HSE06": 2.34, "DD-PBE0": 2.34, "HISS": 2.38}}, {"charge": "−1", "searched_as": "H⁻ on metal", "starting_structures": "45, of which 13 went to another place or bonding and 9 gave electrons to the conduction band", "hydrogen_is": "H on metal", "hydrogen": [{"nearest_O_Å": 2.544, "its_metals": "Zn at 1.70 Å (4 O), Zn at 1.83 Å (4 O)", "Bader_charge_e": -0.45}], "from_the_chosen_site_Å": 3.01, "film's_change": {"furthest_move": "Zn by 1.02 Å", "move_over_0.5_Å": "1 Zn and 2 O", "bonds_broken": "1 In–O, 1 Ga–O and 1 Zn–O", "bonds_made": "1 In–O and 1 Zn–O"}, "atoms_within_3.5_Å_xyz": "H 0.00 0.00 0.00; Zn 1.55 0.57 0.42; Zn -1.07 -1.41 -0.46; O 2.10 -1.42 0.15; O -2.55 -0.45 0.31; O 1.05 1.84 -1.55; O 0.01 -1.50 -2.22; O -0.39 -0.91 2.72; In -0.10 0.70 -2.87; Ga 1.80 -1.66 -1.70; O 1.40 1.45 2.20; O -0.53 -3.07 0.61; In 1.09 -2.43 1.84; O -2.15 0.42 -2.54; In -2.45 -0.72 2.27; Ga 0.16 0.73 3.36", "H's_wavenumbers_cm⁻¹": [1392, 795, 678], "highest_filled_Kohn–Sham_level_with_over_8%_on_H,_where_near_or_over_the_valence_edge_eV": {"r²SCAN": -0.65, "HSE06": -1.56, "DD-PBE0": -2.38, "HISS": -2.33, "HSE06, relaxed": -1.63}, "formation_energy_eV": {"r²SCAN": 1.59, "HSE06": 1.43, "DD-PBE0": 1.05, "HISS": 0.9, "HSE06, relaxed": 1.39}, "of_which_the_images'_correction_in_r²SCAN_eV": 0.08, "a_lower_form_one_hop_away": {"hop": "H moves among the metals", "barrier_in_r²SCAN_eV": 0.48, "formation_energy_eV": {"r²SCAN": 0.93, "HSE06": 0.79, "DD-PBE0": 0.42, "HISS": 0.41, "HSE06, relaxed": 0.75}}, "to_add_for_a_free_energy_eV": {"for its H, against 0.05 bar of H₂": {"100 °C": 0.29}}}, {"charge": "−1", "searched_as": "a hydroxyl beside two trapped electrons", "starting_structures": "103, of which 46 gave electrons to the conduction band, 9 went to another place or bonding and 3 trapped their charge elsewhere in the film", "hydrogen_is": "a hydroxyl", "hydrogen": [{"nearest_O_Å": 0.965, "next_O_Å": 2.69, "between_those_O_Å": 3.54, "nearest_O's_metals": "Zn at 2.13 Å (5 O), In at 2.21 Å (6 O), Zn at 2.21 Å (5 O)", "Bader_charge_e": 0.56}], "trapped_electrons": {"of_the_highest_filled_level": "In with 3 O has 24% (and gains 0.72 e), Zn with 3 O has 16% (and gains 0.34 e)", "closest_of_those_metals": "In–Zn at 2.71 Å, against 3.42 in the perfect film"}, "from_the_chosen_site_Å": 3.11, "film's_change": {"furthest_move": "O by 4.14 Å", "move_over_0.5_Å": "2 O", "bonds_broken": "2 In–O and 1 Zn–O", "bonds_made": "1 In–O and 2 Zn–O"}, "atoms_within_3.5_Å_xyz": "H 0.00 0.00 0.00; O -0.94 0.19 0.09; In -1.20 1.25 2.01; Zn -1.63 1.80 -1.13; Zn -2.09 -1.26 -1.12; O 2.09 -0.28 -1.67; O 0.16 2.46 -1.25; O -1.35 -2.57 0.06; Ga 1.48 1.51 -2.05; O 0.66 2.18 1.91; Zn 2.76 -1.22 0.17; O 2.35 -0.53 1.89; O 2.61 2.09 -0.22; O -1.10 -1.24 -2.92; O -0.25 -0.20 3.36", "H's_wavenumbers_cm⁻¹": [3765, 807, 541], "trapped_electrons'_Kohn–Sham_level_eV": {"r²SCAN": -0.62, "HSE06": -1.23, "DD-PBE0": -2.0, "HISS": -1.78, "HSE06, relaxed": -1.26}, "formation_energy_eV": {"r²SCAN": 0.3, "HSE06": 0.17, "DD-PBE0": -0.17, "HISS": 0.06, "HSE06, relaxed": 0.14}, "of_which_the_images'_correction_in_r²SCAN_eV": 0.07, "to_add_for_a_free_energy_eV": {"for its H, against 0.05 bar of H₂": {"100 °C": 0.43}}, "relaxed_at_+1,_in_r²SCAN_at_the_lower_cutoff": {"over_the_form_given_at_+1_eV": 0.99, "film's_furthest_atom_from_its_first_place_Å": 2.84}}], "level_(+1/−1)_from_the_conduction_edge_eV": {"r²SCAN": 0.72, "HSE06": 0.58, "DD-PBE0": 0.24, "HISS": 0.38, "HSE06, relaxed": 0.54}, "that_level_with_each_form_at_−1_eV": {"searched as H⁻ on metal": {"r²SCAN": 1.36, "HSE06": 1.21, "DD-PBE0": 0.85, "HISS": 0.8, "HSE06, relaxed": 1.17}, "searched as a hydroxyl beside two trapped electrons": {"r²SCAN": 0.72, "HSE06": 0.58, "DD-PBE0": 0.24, "HISS": 0.38, "HSE06, relaxed": 0.54}}, "that_level_with_the_lower_forms_one_hop_away_eV": {"r²SCAN": 0.72, "HSE06": 0.58, "DD-PBE0": 0.24, "HISS": 0.38, "HSE06, relaxed": 0.54}, "stable_charge_at_the_conduction_edge,_before_any_hop": {"r²SCAN": "+1", "HSE06": "+1", "DD-PBE0": "+1", "HISS": "+1", "HSE06, relaxed": "+1"}, "those_methods_agree_on_it": true, "notes": ["At charge 0, in relaxed HSE06, the electrons lie in the conduction band, so there is no value.", "At charge 0, the program warns of gap_may_close in relaxed HSE06.", "At charge 0, relaxing in HSE06 led to another structure, with a move of 1.4 Å, so that has no value.", "In the second form at −1, the film doesn't go back once the defect is undone, but in r²SCAN stays 1.45 eV over where it began."], "note_on_the_runs": "A run of rough relaxations has up to four, with the time of all and the steps of the longest.", "run_times": ["rough r²SCAN relaxations of a search, in our DFT code, 31 runs (161 to 162 atoms): 70 to 593 s each on 8 vCPUs (AMD EPYC, Intel Xeon).", "relaxations with a learned potential, and not DFT, 2 runs (162 atoms): 7 s each on one shared H100.", "r²SCAN relaxation and single point, in our DFT code, 6 runs (161 to 162 atoms): 147 to 508 s each on 8 vCPUs (AMD EPYC, Intel Xeon).", "single points in HSE06, DD-PBE0, HISS, with the search for lower states, in our DFT code, 4 runs (161 to 162 atoms): 35 to 67 s each on one H200.", "HSE06 relaxation and single point, in our DFT code, 4 runs (161 to 162 atoms): 20 to 50 s each on one H200.", "r²SCAN force constants by finite differences, in our DFT code, 3 runs (162 atoms): 183 to 309 s each on 8 vCPUs (AMD EPYC).", "the molecule H₂ in each method, in our DFT code (2 atoms): 104 s on one H200.", "rough r²SCAN relaxations of a search, in our DFT code, 28 runs (161 to 162 atoms): 138 to 2,050 s each on 4 vCPUs (AMD EPYC, Intel Xeon).", "single points in HSE06, DD-PBE0, HISS, with the search for lower states, in our DFT code (162 atoms): 51 s on one H100.", "HSE06 relaxation and single point, in our DFT code (162 atoms): 24 s on one H100.", "rough r²SCAN relaxations of a search, in our DFT code (161 atoms): 15 s on one H100.", "r²SCAN relaxation and single point, in our DFT code (161 atoms): 20 s on one H200.", "single points in r²SCAN, HSE06, DD-PBE0, HISS, with the search for lower states, in our DFT code (161 atoms): 128 s on one H200.", "single points in HSE06, with the search for lower states, in our DFT code (161 atoms): 36 s on one H200."]}